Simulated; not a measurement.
{"formula": "SrY2S3", "space_group": "Immm", "property": "Bader charges", "method": {"name": "r²SCAN, with Bader's analysis of the density", "program": "our DFT code", "known_error": "In our tests on over 100 crystals, our DFT code's and VASP's mean charges of an element differed by 0.01 e in the median, and by about 0.3 e at most, in perchlorates, where our DFT code's match a calculation with all the electrons."}, "notes": ["Sites are numbered by element in the order of the structure's list, and are given only where an element's atoms differ by 0.05 e or more.", "A Bader charge is not an oxidation state: in a salt it's usually smaller, and in an alloy it also counts how the atoms share the space.", "Our own script averages the atoms' charges, and gives any maximum of the density on a bond between two like atoms of a non-metal or metalloid to those atoms.", "Electrons between the atoms, as in an electride, count as an atom's unless the density has a maximum there."], "caution": "The crystal's structure or ground state is in some doubt; see the notes after the results.", "structure": {"cell": {"a": 3.991, "b": 5.69, "c": 12.041}, "sites": [["Sr", "2a", 0, 0, 0], ["Y", "4i", 0, 0, 0.3381], ["S", "2d", 0.5, 0, 0.5], ["S", "4j", 0.5, 0, 0.1769]], "relaxed_in": "r²SCAN", "starting_structure": "a calculated one from the Alexandria database"}, "values": {"mean_charges_e": {"Sr": 1.39, "Y": 1.78, "S": -1.65}, "charges_of_unlike_sites_e": {"S1": -1.7, "S2": -1.63}, "mean_basin_volumes_Å3": {"Sr": 17.4, "Y": 15.9, "S": 29.2}}, "ground_state": {"method": "r²SCAN", "program": "our DFT code", "energy_above_hull_meV_per_atom": 50, "magnetic_order": "none"}, "notes_on_the_results": {"notes": ["The remaining notes are on the crystal's structure and ground state.", "Another structure of this formula, one from OQMD in space group P-3m1, lies 36 meV per atom below the crystal."]}, "run_times": {"this_property": ["Our DFT code, r²SCAN single point with Bader charges (6 atoms, 648 k-points): 19 s on 4 vCPUs (Intel Xeon)."]}}